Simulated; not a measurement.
{"formula": "Bi2Te2Se", "space_group": "P2_1/m", "property": "large polarons", "method": {"name": "r²SCAN+rVV10, by Fröhlich's model and Feynman's solution of it, from the band masses, the Born charges and the vibrations at Γ, with the response to a field in r²SCAN", "program": "dft", "known_error": "In our tests on six simple semiconductors and halides, the electrons' coupling lay within 20% of the value that follows from measurements in five (listed by Devreese, arXiv:cond-mat/0004497) and was half of it in CuCl (whose measured phonon we took from memory), and holes, edges of d or f bands and compounds of Pb, Bi or Po weren't tested."}, "notes": ["Spin–orbit coupling is left out. Where an edge is made of the levels of Bi or Te or Se, other than s levels, it can change that carrier's mass severalfold, and the other values change with the mass.", "Masses are in electron masses, at the polar phonons' energy from each band edge, and α is the Fröhlich coupling. The model leaves out short-range forces, which can trap a carrier whatever its α.", "Here k is in the reciprocal vectors of the cell that is given.", "The remaining notes are on the crystal's structure and ground state.", "The ground state's two gaps alone don't show whether spin–orbit coupling has inverted the bands.", "Without spin–orbit coupling, the gap in r²SCAN+rVV10 of a compound of Pb, Bi or Po can be far wider than the real one, as it is in PbTe and Bi₂Te₃.", "With spin–orbit coupling a gap in r²SCAN+rVV10 is usually too narrow, unless the bands are inverted, so it needn't be nearer the real one than the gap without."], "caution": "Some of these results are doubtful; see the notes after them.", "structure": {"cell": {"a": 6.26, "b": 4.349, "c": 12.386, "beta": 101.61}, "sites": [["Bi", "2e", 0.1125, 0.25, 0.1495], ["Bi", "2e", 0.2796, 0.25, 0.5878], ["Te", "2e", 0.6333, 0.25, 0.2397], ["Te", "2e", 0.8106, 0.25, 0.6152], ["Se", "2e", 0.7451, 0.25, 0.9628]], "relaxed_in": "r²SCAN+rVV10", "starting_structure": "a calculated one from the Alexandria database"}, "values": {"electron_frohlich_coupling": 0.561, "electron_polaron_binding_meV": 7.7, "electron_polaron_mass_m_e": 0.16, "hole_frohlich_coupling": null, "hole_polaron_binding_meV": null, "hole_polaron_mass_m_e": null, "mean_longitudinal_polar_phonon_meV": 14}, "ground_state": {"method": "r²SCAN+rVV10", "program": "dft", "energy_above_hull_meV_per_atom": 95, "magnetic_order": "none"}, "notes_on_the_results": {"notes": ["ε∞ is 23.86 and ε₀ is 101, and 1/ε∞ − 1/ε₀, as a mean over directions, is 0.0324. The longitudinal polar modes that screen most lie between 9 and 18 meV.", "Electrons, at a point near k = (0.5, 0.42, −0.5): the conductivity mass is 0.14, and α uses ⟨√m⟩² = 0.26. Summed over the polar modes, α is 0.56, and with a mean phonon of 14 meV the length √(ħ/2mω) is 33.0 Å. The polaron is bound by 7.7 meV, and its mass is 0.16. With the band's anisotropy, the coupling is taken to add to the polaron's mass as α = 0.87 would in a round band. By direction and band, the masses run from about 0.051 to 2.0 or more, so one mass stands for them only roughly. At 0.29 Å⁻¹ from this edge the band is still within 0.03 eV of it, where even the heaviest fitted mass would put it 0.15 eV away. So the band is flatter along that way than the model takes it to be, or has another valley there, and these carriers' values are rough.", "Holes, at a point near k = (0.27, 0.1, −0.58): the conductivity mass is 0.51, and α uses ⟨√m⟩² = 0.54. Summed over the polar modes, α is 0.77, and with a mean phonon of 14 meV the length √(ħ/2mω) is 22.6 Å. The polaron is bound by 10.7 meV, and its mass is 0.59. None of these numbers for the holes counts as a value, since in r²SCAN+rVV10 another valley at a point near k = (0, 0.1, 0), or a flat stretch of the band, lies within 0.05 eV of their edge, and the model leaves that out.", "With so narrow a calculated gap, ε∞ and a light band's mass can be far off, and the polarons' values with them.", "Spin–orbit coupling more than halves the gap in r²SCAN+rVV10, so these values, which leave it out, may be far off.", "The remaining notes are on the crystal's structure and ground state.", "Started from a learned potential's guess instead, DFT relaxes the crystal into another form, with space group P2_1/m and 34.88 Å³ per atom, which is 52 meV per atom lower.", "The crystal lies 95 meV per atom above another structure of this formula, one from the Materials Project in space group R-3m."]}, "run_times": {"this_property": ["r²SCAN+rVV10 finite-difference Γ-point phonons with their ground state (10 atoms, 72 k-points): 71 s on 16 vCPUs (AMD EPYC).", "r²SCAN DFPT permittivity and Born charges with their ground state (10 atoms, 72 k-points, 490-point k-mesh for the density and further k-points of its own for the field's response): 7.3 min on 16 vCPUs (Intel Xeon).", "r²SCAN+rVV10 single point with band energies, 2 runs (10 atoms, 72 k-points): 16 s (bands at 197 k-points) and 35 s (bands at 393 k-points) on 16 vCPUs.", "r²SCAN+rVV10 single point with band energies, 7 runs (10 atoms, 72 k-points): from 10 s (bands at 1 k-point) to 13 s (bands at 10 k-points) on 4 vCPUs (AMD EPYC), summing to 80 s.", "Together these used 2.6 vCPU-hours."]}}